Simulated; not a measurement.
{"formula": "BaSi2", "space_group": "Pnma", "property": "electronic permittivity and Born charges", "method": {"name": "HSE06 perturbation theory, with the ions held, on the structure from r²SCAN", "program": "dft", "known_error": "In our tests of HSE06 on 19 crystals without moments, the electronic permittivity was typically 2% from the measured one, and at worst 35% too low."}, "notes": ["Those differ slightly, which adds to the error of any difference between the runs, and can by itself fail a check.", "The structure's stability wasn't tested in HSE06."], "caution": "Some of these results are doubtful; see the notes after them.", "values": {"electronic_permittivity": null, "refractive_index": null, "principal_refractive_indices": null, "birefringence": null, "reflectance_below_the_gap": null, "electronic_polarisability_Å3_per_formula_unit": null, "electronic_permittivity_tensor": null, "born_charges_e": null}, "structure": {"cell": {"a": 9.019, "b": 6.762, "c": 11.604}, "sites": [["Ba", "4c", 0.0142, 0.25, 0.1922], ["Ba", "4c", 0.3418, 0.25, 0.9047], ["Si", "4c", 0.1981, 0.25, 0.4668], ["Si", "4c", 0.4141, 0.25, 0.5897], ["Si", "8d", 0.1948, 0.0733, 0.6446]], "relaxed_in": "r²SCAN", "starting_structure": "a measured one from the Crystallography Open Database"}, "ground_state": {"method": "r²SCAN", "program": "dft", "energy_above_hull_meV_per_atom": 0, "magnetic_order": "none"}, "notes_on_the_results": {"notes": ["The numbers that follow are only as calculated, and are too unsure to count as results. The response to a field didn't converge with the k-points of our usual mesh, and no finer one was run.", "Electronic permittivity ε∞, with the ions held: 9.42 along a, 9.21 along b and 9.15 along c, with a mean of 9.26. Well below the gap and above the vibrations, the mean gives a refractive index of 3.043, and the birefringence is 0.045.", "Born charges in e, as means over directions: Ba1 +2.88 (principal values +2.44, +2.99 and +3.21), Ba2 +2.67 (principal values +2.33, +2.43 and +3.25), Si1 −1.57 (principal values −2.08, −1.43 and −1.20), Si2 −1.15 (principal values −1.49, −1.12 and −0.83), Si3 −1.42 (principal values −1.80, −1.31 and −1.14).", "Where the gap without exact exchange is narrow or closed, as it is here, HSE06's electronic permittivity can be far off.", "The remaining notes are on the crystal's structure and ground state.", "The crystal's relaxation moved far from the starting structure.", "At its size, the gap in r²SCAN is typically 20 to 40% too narrow, by our tests, and can be under half the real one."]}, "run_times": {"this_property": ["HSE06 single point (24 atoms, 12 k-points): 25 s on 16 vCPUs (AMD EPYC).", "HSE06 DFPT permittivity and Born charges with their ground state (24 atoms, 12 k-points): 30 min on 32 vCPUs (AMD EPYC).", "r²SCAN DFPT permittivity and Born charges with their ground state (24 atoms, 12 k-points): 96 s on 16 vCPUs (AMD EPYC).", "r²SCAN DFPT permittivity and Born charges with their ground state (24 atoms, 36 k-points, further k-points of its own for the field's response): 77 s on 16 vCPUs (AMD EPYC).", "Together these used 17 vCPU-hours."]}}